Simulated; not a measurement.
{"step": "Rh(CH2CHCH2)(CO)2* → Rh(CO)2* + CH2CHCH2*", "covered_by": "CO*, 8 in the cell, or 7.5 a nm²", "face": "Rh(211)", "about": "Part of a network of reactions for the thermal atomic layer deposition of Rh on itself. The slab was cut from the crystal at rev-vdW-DF2's lattice (a = 3.811 Å), and is 8.4 Å thick, with its lowest 50% of atoms held. It has (111) terraces three atoms wide, between (100) steps. In rev-vdW-DF2's tests of this slab with Cl, CO and an adatom, a finer k-mesh than the energies' moved an energy of adsorption by up to 0.02 eV (1.3%), a wider cell (where the site was the same) by 0.006 eV (0.4%), and more held layers by 0.03 eV (1.7%), where the percentages are of those energies' mean size. The clean slab has no moment in rev-vdW-DF2, but r²SCAN+rVV10 has a magnetic state that is 2 meV an atom lower, which isn't used.", "method": "Plane-wave PAW DFT in our DFT code. rev-vdW-DF2 made the structures and vibrations, from starts that learned potentials proposed, and r²SCAN+rVV10, optB88-vdW and RPBE are single points on those structures. optB88-vdW is close kin to rev-vdW-DF2, so their agreement shows little. RPBE has no dispersion, so it binds large fragments too weakly, to the slab and to each other. A star marks what is adsorbed. Energies are electronic, with no zero-point energy unless they say so. PET-MAD ran with D3 dispersion. The slab is Rh72, with its lowest 36 atoms held, in a cell of 1.07 nm² by 25 Å, with a dipole correction. Its k-mesh is 2×2 shifted for structures and 3×3 for energies, which are extrapolated from a Gaussian smearing of 0.2 eV. Each energy had a search for lower electronic states. rev-vdW-DF2's also tested for a magnet, and the other methods have spin only where it found one. In a bond or a structure the slab's atoms are marked (s) and the layer's (l), and z is from the slab's highest atom under the layer alone. Atoms count as bonded within 1.22 times the sum of their covalent radii plus 0.1 Å, and hollows of different stacking aren't told apart. Wavenumbers are with the slab held still, so by the reduced mass the stretch of a bond to one of its atoms is too low, by up to about half where that atom is much the lighter. The layer is held still too, so the stretch of a heavy atom's bond to one of its light atoms can be several times too low. The layer's copies are spectators, and whatever the equation names is added to them. Every structure has that same count, which stay whole on the slab but are arranged anew, and its energy is taken against the layer alone, as its own search arranged it, which needn't be the lowest way. What is added can squeeze the spectators into the rest of a small cell, which can cost more than on a wide face at this coverage. Only a metal atom that is added, bare or in a complex, may bond to spectators, and not if one of its ligands is their like. Any other bond to one counts as another species, and so as another step. Whether such a layer would form, or last at a process's temperature, isn't tested here. Each reactant and product is at its lowest found, in a cell of its own with the whole layer. But Rh(CH2CHCH2)(CO)2* was sought by landing the free molecule, so a lower form may lie behind a barrier. A path may pass through such a form, and the values still count from the given one.", "the_layer_alone_in_rev-vdW-DF2": {"copies_by_their_bonds": {"C to 2 Rh": 6, "C to 1 Rh": 2}}, "search": "The learned potential PET-MAD began 32 scans, tried tops in 80 further arrangements of the spectators, and refined the lowest. A further search put DFT's top on the clean face among the spectators. DFT tried only the lowest few paths, and a lower one may exist. Moves between sites, of the spectators too, are taken to be faster than the step.", "known_errors": ["Against 15 barriers of small molecules on Ru, Rh, Ir and NiAl, derived from measurements (three are those of functionals that match molecular beams, one of them RPBE), the mean absolute error was 0.41 eV (46% of the mean size) in rev-vdW-DF2, 0.50 (55%) in r²SCAN+rVV10, 0.35 (39%) in optB88-vdW and 0.16 (18%) in RPBE. On average rev-vdW-DF2 put the 7 from the gas 0.56 eV (77%) too low, the 5 splittings on the surface 0.29 eV (31%) too low and the 3 recombinations 0.28 eV (22%) too high. In rev-vdW-DF2, 29 differences between them of over 0.2 eV (0.87 on average) were 58% off, and 86% had the right sign. So rev-vdW-DF2 missed our pass mark (0.2 eV and 25%, with differences under 50% off and 85% right in sign). RPBE met it. Trends between faces are barely tested. No measured case had a halogen, a precursor or a large ligand, or was on Mo or a silicide.", "In all 26 whole reactions that were checked against tabulated enthalpies (of metal halides, carbonyls and RuO₄), all four methods put the way from the gaseous precursor to the film too far uphill, by a mean 1.6 to 1.9 eV a molecule (47% to 57% of the mean size). Their spread doesn't show this error, and how it's shared among the steps is unknown.", "That check is of clean faces. Among spectators only two values were checked, water's binding among O on Ru and CO's barrier to burning among O on Rh (with 0.44 of a layer, against the measured 0.5), and the mean absolute error was 0.18 eV (20% of the mean size) in rev-vdW-DF2, 0.33 (37%) in r²SCAN+rVV10, 0.18 (21%) in optB88-vdW and 0.27 (30%) in RPBE. These are too few for a pass.", "A lower arrangement may exist. A fragment that is no step's reactant has seldom had such a start.", "Of 161 random states and tops on covered faces, a search twice as long from another seed found one lower by over 0.1 eV for 29 (18%), by 1.12 eV at most, and only a higher one for 25. It found one for 1 of the 2 that had none.", "In 14 random cases with no spin in the narrower cells, VASP's r²SCAN+rVV10 gave the saddles' heights over their two ends within 0.008 eV of this program's on average (1.0% of their mean size), and 0.04 eV at worst."], "outcome": "The top is a saddle that was converged on DFT's forces, with a negative curvature along its mode. DFT relaxations from its two sides gave the structures before and after it. Those could stop at 0.05 eV/Å, so either may be a shelf and no true minimum.", "top_above_the_reactants_eV": {"covered": {"rev-vdW-DF2": 0.79, "r²SCAN+rVV10": 0.78, "optB88-vdW": 0.75, "RPBE": 0.71, "range": "0.08 eV, 11% of their mean size (0.04 eV without RPBE)"}, "clean": {"rev-vdW-DF2": 0.04, "r²SCAN+rVV10": 0.09, "optB88-vdW": -0.03, "RPBE": -0.15}}, "top_above_the_free_molecule_eV": {"covered": {"rev-vdW-DF2": -1.89, "r²SCAN+rVV10": -2.52, "optB88-vdW": -1.65, "RPBE": 1.58, "range": "4.10 eV, 215% of their mean size (0.87 eV without RPBE)", "signs": "differ, but only by RPBE's"}, "clean": {"rev-vdW-DF2": -4.26, "r²SCAN+rVV10": -4.81, "optB88-vdW": -4.2, "RPBE": -2.45}}, "rise_of_the_top_from_the_clean_face_eV": {"rev-vdW-DF2": 2.36, "r²SCAN+rVV10": 2.29, "optB88-vdW": 2.55, "RPBE": 4.04, "range": "1.75 eV, 62% of their mean size (0.26 eV without RPBE)", "signs": "agree"}, "entrance": "PET-MAD pressed the molecule through the layer onto the slab and lifted it off in several ways, and DFT relaxed only the highest point of the lowest one or two, with the height of its centre held and springs that keep its bonds from stretching far, which can raise it. A point whose layer then moved by over 0.8 Å is passed over, so the easiest way in may be lower. It lay 5.1 Å from the slab, and at -0.36 eV against the free molecule in rev-vdW-DF2. So no clear barrier over the gas was seen, but the potential may hide one further in. The layer moved by up to 0.3 Å in that relaxation, so a point further in may lie higher.", "rates": {"about": "By transition-state theory, at kT/h over the highest in free energy of the top and the two sides, with no tunnelling, diffusion or count of equivalent paths. Where two fragments meet, a constant is per site, and is to be multiplied by both coverages. The adsorbate's atoms vibrate harmonically on a rigid slab, with imaginary modes and those under 50 cm⁻¹ raised to that, which understates the entropy of what is loosely bound. They leave out the layer's own vibrations and the entropy of its arrangements. The products apart have no energy here, so no rise to them is counted.", "°C": [200, 300, 400], "forward": {"rev-vdW-DF2_zero_point_change_to_the_top_eV": -0.02, "rev-vdW-DF2_prefactor_over_the_top_at_300_°C_per_s": "1.1e+13", "log10_rate_constant_per_s": {"rev-vdW-DF2": [4.8, 6.3, 7.3], "r²SCAN+rVV10": [4.8, 6.3, 7.3], "optB88-vdW": [5.1, 6.5, 7.5], "RPBE": [5.6, 6.9, 7.8], "range": [0.8, 0.6, 0.5], "range_without_RPBE": [0.3, 0.2, 0.2]}}, "from_the_gas": {"about": "Of an ideal gas that is trapped at every collision, and then either leaves or takes this step, on 15 sites a nm². It assumes a free way to where the path begins, which may be a ready hole in the layer, so the real chance may be orders of magnitude lower.", "collisions_per_site_and_s_at_10_Pa": [5700.0, 5200.0, 4800.0], "log10_chance_per_collision_if_the_way_in_is_free": {"rev-vdW-DF2": [0.0, 0.0, 0.0], "r²SCAN+rVV10": [0.0, 0.0, 0.0], "optB88-vdW": [0.0, 0.0, 0.0], "RPBE": [-24.3, -21.2, -19.0], "range": [24.3, 21.2, 19.0], "range_without_RPBE": [0.0, 0.0, 0.0]}}}, "in_rev-vdW-DF2": {"apart": {"Rh(CH2CHCH2)(CO)2*": "Rh to 5 Rh; C to 1 Rh (×4)"}, "along_the_path": {"before": {"eV_against_the_top_on_the_structures_mesh": -0.43, "parting_Rh1–C7_Å": 2.16, "bonded": "Rh to 5 Rh; C to 2 Rh; C to 1 Rh (×2)"}, "top": {"eV_against_the_top_on_the_structures_mesh": 0.0, "parting_Rh1–C7_Å": 2.54, "bonded": "Rh to 5 Rh; C to 1 Rh (×4)"}, "after": {"eV_against_the_top_on_the_structures_mesh": -0.45, "parting_Rh1–C7_Å": 3.4, "bonded": "Rh to 5 Rh; C to 1 Rh (×4)"}}, "at_the_top": {"bonds_to_the_slab_Å": {"Rh1–Rh(s)": [2.65, 2.69, 2.7, 2.71, 2.75], "C2–Rh(s)": [2.12], "C5–Rh(s)": [2.2], "C7–Rh(s)": [2.38], "C12–Rh(s)": [2.03]}, "own_bonds_Å": {"C2–C5": 1.44, "C5–C7": 1.42, "Rh1–C10": 1.88, "C10–O11": 1.15, "Rh1–C12": 2.0, "C12–O13": 1.17}, "bader_charge_e": 0.1, "bader_charges_e": {"Rh1": 0.28, "C2": -0.1, "C5": -0.07, "C7": -0.13, "C10": 0.98, "O11": -1.07, "C12": 0.87, "O13": -1.05}, "work_function_eV": {"the_layer_alone": 6.65, "with_it": 6.19}, "wavenumbers_cm-1": "105i 69 85 102 123 129 134 137 171 217 243 331 349 361 392 400 423 442 456 499 706 758 919 946 988 1018 1070 1185 1222 1364 1427 1443 1851 1992 2987 3035 3054 3121 3147", "to_the_nearest_spectators_Å": ["H4–O(l) 2.06", "H6–O(l) 2.30", "H3–O(l) 2.52"], "structure_Å": "Rh1 0.00 0.00 0.77; C2 1.17 -4.05 2.15; H3 2.01 -3.42 2.45; H4 1.13 -5.00 2.67; C5 -0.11 -3.38 2.07; H6 -1.01 -3.99 2.18; C7 -0.21 -1.99 2.33; H8 0.69 -1.53 2.74; H9 -1.15 -1.65 2.76; C10 0.97 0.87 2.12; O11 1.51 1.24 3.07; C12 -1.82 0.24 1.57; O13 -2.26 0.63 2.58; Rh(s) -0.98 0.77 -1.61; Rh(s) 1.11 -0.94 -1.57; Rh(s) 1.40 1.58 -0.84; Rh(s) -0.25 -2.59 0.03; Rh(s) -2.43 -0.88 -0.01; Rh(s) 1.69 -4.43 0.13; O(l) 2.05 -6.77 2.18; O(l) -2.78 -5.27 1.47; O(l) 4.17 -3.70 1.18"}}, "notes": ["Rh(CH2CHCH2)(CO)2* is bound differently on the clean face (Rh to 5 Rh; C to 2 Rh; H to 1 Rh; C to 1 Rh (×3)), so the two faces' values are of unlike states.", "On the clean face, the Rh–C distance is already 2.75 Å in the minimum before the saddle, which is past what counts as a bond. ", "Where a top lies below the reactants or the products, the barrier is only the rise to the higher of those.", "In RPBE the reactant lies above the free molecule at this structure, so barriers and rates from that state mean little there."], "run_times": ["a search for a fragment's layers with the learned potential PET-MAD (116 atoms): 4,606 s on 16 vCPUs (AMD EPYC).", "anneals by molecular dynamics, and relaxations with a learned potential, and not DFT (88 atoms): 106 s on one shared H100.", "relaxations with a learned potential, and not DFT (88 atoms): 1 s on one shared H100.", "rev-vdW-DF2 relaxation of a slab in our DFT code, 5 runs (88 atoms): 178 to 259 s each on 16 vCPUs (AMD EPYC).", "rev-vdW-DF2 single point on a slab in our DFT code, with a search for lower electronic states, 3 runs (88 to 101 atoms): 57 to 557 s each on 16 vCPUs (AMD EPYC, Intel Xeon).", "a search for a fragment's poses with the learned potential PET-MAD (85 atoms): 1,250 s on 16 vCPUs (AMD EPYC).", "a search for a step's saddles with the learned potential PET-MAD, 3 runs (85 to 101 atoms): 1,206 to 1,929 s each on 16 vCPUs (AMD EPYC, Intel Xeon).", "a search for a fragment's poses among spectators with the learned potential PET-MAD (101 atoms): 1,423 s on 16 vCPUs (Intel Xeon).", "rev-vdW-DF2 search for a saddle and its ends in our DFT code, with the learned potential PET-MAD choosing the steps, 3 runs (101 atoms): 659 to 3,308 s each on 16 vCPUs (AMD EPYC, Intel Xeon).", "r²SCAN+rVV10 single point on a slab in our DFT code, with a search for lower electronic states, 2 runs (88 to 101 atoms): 186 to 312 s each on 16 vCPUs (AMD EPYC).", "optB88-vdW single point on a slab in our DFT code, with a search for lower electronic states, 2 runs (88 to 101 atoms): 61 to 62 s each on 16 vCPUs (AMD EPYC).", "RPBE single point on a slab in our DFT code, with a search for lower electronic states, 2 runs (88 to 101 atoms): 42 to 55 s each on 16 vCPUs (AMD EPYC).", "rev-vdW-DF2 force constants of an adsorbate by finite differences in our DFT code, 3 runs (101 atoms): 464 to 943 s each on 16 vCPUs (AMD EPYC, Intel Xeon)."]}